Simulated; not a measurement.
{"formula": "Ca4AsNTe", "space_group": "Cmcm", "property": "core-level shift in X-ray photoemission", "of": {"line": "As 3d", "reference": "arsenic, in space group 166"}, "method": {"name": "r²SCAN without spin–orbit coupling, with a core electron taken out of one atom in a supercell of 56 atoms, and the valence electrons relaxed (ΔSCF). Our own script subtracts the reference crystal's result", "program": "VASP 6.6.1, with our DFT code and pydefect 0.10.1 for a charged supercell's images", "known_error": "In our tests on 31 lines of mostly covalent crystals with a gap and no oxygen or halogen, it missed the measured shifts by 0.3 eV on average, usually too high, and by about 0.9 in diamond, AlN and ZnS, while in ionic oxides most shifts were about 1 eV too high."}, "notes": ["The hole leaves the supercell charged. The screening part includes a correction of +0.23 eV for its periodic images, with the electrons' permittivity of 6.7 to 7.2 that our DFT code gives in r²SCAN.", "Counted from the valence band's top, as the known error's measurements of such crystals are too, a shift tells as much of that top as of the atom's charge. Counted from the Fermi level, as most spectra are, the line would lie higher by up to that top's real distance from the conduction band. The top is r²SCAN's, whose error differs between kinds of state, so a small shift between two crystals with unlike tops may be the functional's.", "If the valence band's top is mainly of the p states of Te, spin–orbit coupling would raise it, and the shift with it, by tenths of an eV.", "A positive shift is a higher binding energy than the reference's. The initial-state part is from the level's depth in the ground state, and the screening part is positive where the hole is screened less well than in the reference. Satellites, vibrations and surfaces are left out.", "The level's depth is from the crystal's own cell, and the screening part from two runs of the supercell with the same settings, with the hole and without. There the hole's atom is a species of its own, and the others may have softer PAW files.", "The reference was calculated at its measured structure.", "The remaining notes are on the crystal's structure and ground state.", "Without spin–orbit coupling, a narrow gap in r²SCAN+rVV10 of a compound of Sb, Te, Hg or Tl can be too wide as well as too narrow."], "caution": "Some of these results are doubtful; see the notes after them.", "values": {"binding_energy_from_the_valence_band_top_eV": 39.47, "binding_energy_shift_eV": -2.23, "initial_state_part_eV": -2.71, "screening_part_eV": 0.48, "counted_from": "the valence band's top", "reference_counted_from": "the Fermi level"}, "structure": {"cell": {"a": 6.635, "b": 15.467, "c": 6.642}, "sites": [["Ca", "4c", 0, 0.0831, 0.25], ["Ca", "4c", 0, 0.4031, 0.25], ["Ca", "8d", 0.25, 0.25, 0], ["As", "4c", 0, 0.8872, 0.25], ["N", "4c", 0, 0.2505, 0.25], ["Te", "4c", 0, 0.6042, 0.25]], "relaxed_in": "r²SCAN+rVV10", "starting_structure": "a calculated one from the Alexandria database"}, "ground_state": {"method": "r²SCAN+rVV10", "program": "our DFT code", "energy_above_hull_meV_per_atom": 8, "magnetic_order": "none"}, "notes_on_the_results": {"notes": ["In the supercell of the reference, arsenic, the hole raises the Fermi level by 0.2 eV, so these energies may all be too low by up to that much."]}, "run_times": {"this_property": ["Our DFT code, r²SCAN DFPT permittivity and Born charges with their ground state (14 atoms, 120 k-points, further k-points of its own for the field's response): 86 s on 16 vCPUs (AMD EPYC).", "pydefect, image-charge correction: 2 s on 4 vCPUs (AMD EPYC).", "Its runs, timed or not, include those on its reference."]}}